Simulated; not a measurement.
{"formula": "Y2BiH3", "space_group": "C2/m", "property": "orbital make-up of the electronic states", "method": {"name": "r²SCAN, with Löwdin's projections of the states", "program": "our DFT code", "known_error": "In our tests on 61 crystals, our DFT code and VASP agreed within 0.05 eV on a centre and 1 point on a share nine times in ten, but another choice of orbitals often changes a share by 10 to 60% of itself, and typically moves a centre by 0.1 eV, or by 0.3 for an early metal's d and 0.7 for a metal's p."}, "notes": ["Our DFT code projects the states on free atoms' orbitals, made orthogonal by Löwdin's method, and our own script averages over energy, so counts and shares are approximate.", "A shell's centre is the mean energy of the middle 80% of its filled states, over all its element's atoms, and its marks are the means around their 10% and 90% points. Its count includes its share of the bonds, so a formally empty shell has one too.", "Energies are from the valence-band top, and states are counted down to −12 eV, or −17 for Y 4d, Bi 6s and Bi 6p. A shell may have gaps between its marks, so its centre is a mean and needn't be a level. Weight in a distant band can pull a mark far out, and the centre too.", "The shares of the highest filled and the lowest empty state are means over any states that are degenerate with them. Those within 0.3 eV can differ, since a flatter band nearby can outweigh that state.", "The rest of the states lies in shells that aren't named, such as most elements' outer s, or in no orbital, as between the atoms. Most metals' empty p shells aren't projected on, so their neighbours' counts and shares take in part of that weight.", "The d shell of Y is wide enough to take in part of the neighbours' states, so its weight in the filled states can be too high.", "These states are calculated without spin–orbit coupling, which would split Bi 6p, and could mix or swap the make-up of the band edges.", "The remaining notes are on the crystal's structure and ground state.", "Without spin–orbit coupling, the gap in r²SCAN of a compound of Pb, Bi or Po can be far wider than the real one, as it is in PbTe and Bi₂Te₃.", "With spin–orbit coupling a gap in r²SCAN is usually too narrow, so it needn't be nearer the real one than the gap without."], "structure": {"cell": {"a": 14.912, "b": 3.933, "c": 7.237, "beta": 114.61}, "sites": [["Y", "4i", 0.03, 0, 0.2717], ["Y", "4i", 0.3009, 0, 0.3245], ["Bi", "4i", 0.3658, 0, 0.9546], ["H", "4i", 0.0931, 0, 0.6211], ["H", "4i", 0.1923, 0, 0.4716], ["H", "4i", 0.436, 0, 0.5905]], "relaxed_in": "r²SCAN", "starting_structure": "a calculated one from the Alexandria database"}, "values": {"filled_shells": {"Y 4d": {"electrons_per_atom": 2.0, "centre_eV": -3.6, "lower_mark_eV": null, "upper_mark_eV": -1.1}, "Bi 6s": {"electrons_per_atom": 1.6, "centre_eV": -11.03, "lower_mark_eV": -11.6, "upper_mark_eV": -9.7}, "Bi 6p": {"electrons_per_atom": 3.8, "centre_eV": -2.4, "lower_mark_eV": -4.2, "upper_mark_eV": -1.0}, "H 1s": {"electrons_per_atom": 1.2, "centre_eV": -5.14, "lower_mark_eV": -6.9, "upper_mark_eV": -3.4}}, "shares_within_0.3_eV_of_the_valence_band_top_percent": {"Bi 6p": 55, "Y 4d": 40, "H 1s": 4, "the rest": 2}, "shares_within_0.3_eV_of_the_conduction_band_bottom_percent": {"Y 4d": 89, "Bi 6p": 3, "H 1s": 1, "the rest": 7}, "shares_of_the_highest_filled_state_percent": {"Bi 6p": 60, "Y 4d": 31, "H 1s": 7, "the rest": 1}, "shares_of_the_lowest_empty_state_percent": {"Y 4d": 88, "Bi 6p": 2, "H 1s": 1, "the rest": 9}}, "ground_state": {"method": "r²SCAN", "program": "our DFT code", "energy_above_hull_meV_per_atom": 28, "magnetic_order": "none"}, "notes_on_the_results": {"notes": ["Part of Y 4d lies far down, among the s bands, which pull its lower mark down to −7.0 eV, so that isn't given as a value."]}, "run_times": {"this_property": ["Our DFT code, r²SCAN single point with density of states (12 atoms, 320 k-points, 2,025-point k-mesh for the density of states): 42 s on 16 vCPUs (Intel Xeon)."]}}